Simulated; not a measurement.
{"formula": "Sc3Sn", "space_group": "P6_3/mmc", "property": "electric field gradients and quadrupole couplings", "method": {"name": "r²SCAN", "program": "dft", "known_error": "In our tests on 74 crystals, none a known magnet or with a U, 83 quadrupole couplings lay typically 10% from the measured ones, but small ones can be far off, and in four salts with nearly degenerate d orbitals Fe's Mössbauer splittings were mostly 1.6 to 3 times too large."}, "notes": ["The gradients are for atoms at rest. Vzz is the tensor's principal value of largest size. A coupling is the size of eQVzz/h, for the isotope's tabulated quadrupole moment Q (Stone, IAEA, INDC(NDS)-0833, 2021).", "Spin–orbit coupling is left out, which can move the gradients at and beside Sn. In our tests it moved some heavy elements' by next to nothing, and Bi's in Bi₂Se₃ by over half.", "The gradients are those of the magnetic state, whose order, uneven filling of the orbitals or slight distortion can give a site a gradient or an asymmetry that the structure's symmetry forbids. Where it makes a site's atoms differ, the largest is given. An NQR line leaves out the hyperfine field of that order, which would split it.", "The remaining notes are on the crystal's structure and ground state.", "r²SCAN can give a metal moments that are too large, or that the real one lacks, and can choose the wrong order."], "caution": "Some of these results are doubtful; see the notes after them.", "values": {"sites": {"Sc": {"Vzz_1e21_V_per_m2": -1.54, "asymmetry": 0.43, "Vzz_axis": "at right angles to c", "isotope": "45Sc", "quadrupole_coupling_size_MHz": 8.21, "highest_NQR_line_MHz": 1.73}, "Sn": {"Vzz_1e21_V_per_m2": -0.15, "asymmetry": 0.0}}}, "structure": {"cell": {"a": 6.364, "c": 5.197}, "sites": [["Sc", "6h", 0.8309, 0.6618, 0.25], ["Sn", "2c", "1/3", "2/3", 0.25]], "relaxed_in": "r²SCAN", "starting_structure": "a calculated one from the Materials Project"}, "ground_state": {"method": "r²SCAN", "program": "dft", "energy_above_hull_meV_per_atom": 0, "magnetic_order": "ferromagnetic"}, "notes_on_the_results": {"notes": ["At Sn, a coarser mesh of k-points may change the gradient by up to a quarter, or by 0.04 × 10²¹ V/m² where it is small.", "The remaining notes are on the crystal's structure and ground state.", "Learned potentials relaxed some other structures of this formula and put them higher, and DFT didn't calculate them, so one may still be lower."]}, "run_times": {"this_property": ["r²SCAN single point with electric field gradients, 2 runs (8 atoms, spin-polarised): 17 s (1,200 k-points) and 39 s (2,704 k-points) on 16 vCPUs (AMD EPYC)."]}}